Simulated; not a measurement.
{"formula": "Y5ZnTe4", "space_group": "I4/m", "property": "Bader charges", "method": {"name": "r²SCAN+rVV10, with Bader's analysis of the density", "program": "our DFT code", "known_error": "In our tests on over 100 crystals, our DFT code's and VASP's mean charges of an element differed by 0.01 e in the median, and by about 0.3 e at most, in perchlorates, where our DFT code's match a calculation with all the electrons."}, "notes": ["A Bader charge is not an oxidation state: in a salt it's usually smaller, and in an alloy it also counts how the atoms share the space.", "Our own script averages the atoms' charges, and gives any maximum of the density on a bond between two like atoms of a non-metal or metalloid to those atoms.", "Electrons between the atoms, as in an electride, count as an atom's unless the density has a maximum there.", "The values leave out spin–orbit coupling."], "values": {"mean_charges_e": {"Y": 1.64, "Zn": -2.16, "Te": -1.51}, "mean_basin_volumes_Å3": {"Y": 17.4, "Zn": 35.6, "Te": 40.3}}, "structure": {"cell": {"a": 9.652, "c": 6.094}, "sites": [["Y", "2a", 0, 0, 0], ["Y", "8h", 0.2234, 0.4043, 0], ["Zn", "2b", 0, 0, 0.5], ["Te", "8h", 0.0912, 0.6942, 0]], "relaxed_in": "r²SCAN+rVV10", "starting_structure": "a calculated one from the Alexandria database"}, "ground_state": {"method": "r²SCAN+rVV10", "program": "our DFT code", "energy_above_hull_meV_per_atom": 17, "magnetic_order": "none"}, "run_times": {"this_property": ["Our DFT code, r²SCAN+rVV10 single point with Bader charges (10 atoms, 320 k-points): 15 s on 16 vCPUs (AMD EPYC)."]}}